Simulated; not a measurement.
{"formula": "Tl3Ba2NpS6", "space_group": "C2/m", "property": "electric field gradients and quadrupole couplings", "method": {"name": "r²SCAN+rVV10", "program": "dft", "known_error": "In our tests on 74 crystals, none a known magnet or with a U, 83 quadrupole couplings lay typically 10% from the measured ones, but small ones can be far off, and in four salts with nearly degenerate d orbitals Fe's Mössbauer splittings were mostly 1.6 to 3 times too large."}, "notes": ["The gradients are for atoms at rest. Vzz is the tensor's principal value of largest size. A coupling is the size of eQVzz/h, for the isotope's tabulated quadrupole moment Q (Stone, IAEA, INDC(NDS)-0833, 2021). A site's number counts its element's sites in the structure's order.", "Spin–orbit coupling is left out, which can move the gradients at and beside Tl and Np. In our tests it moved some heavy elements' by next to nothing, and Bi's in Bi₂Se₃ by over half.", "We haven't compared a gradient at Tl1 and Tl2 with measurement, so the known error doesn't cover it.", "The gradients are those of the magnetic state, whose order, uneven filling of the orbitals or slight distortion can give a site a gradient or an asymmetry that the structure's symmetry forbids. Where it makes a site's atoms differ, the largest is given. An NQR line leaves out the hyperfine field of that order, which would split it.", "The remaining notes are on the crystal's structure and ground state.", "A partly filled 5f shell has several states in r²SCAN, and a calculation can end in one that is up to 0.1 eV per atom above the lowest, with another gap and another ranking of the magnetic orders.", "The ground state's moments on neptunium are the spins alone, without the orbital moments that spin–orbit coupling brings. The real moments on neptunium, and their order, may be quite different, or they may vanish.", "r²SCAN puts the filled 5f levels of neptunium too high and the empty ones too low, so the real gap may be much wider than r²SCAN's.", "r²SCAN+rVV10 can choose the wrong magnetic order, or give one to a crystal that really has none."], "values": {"sites": {"Tl1": {"Vzz_1e21_V_per_m2": 13.8, "asymmetry": 0.55}, "Tl2": {"Vzz_1e21_V_per_m2": 4.77, "asymmetry": 0.43}, "Ba": {"Vzz_1e21_V_per_m2": 7.21, "asymmetry": 0.34, "isotope": "137Ba", "quadrupole_coupling_size_MHz": 41.2, "highest_NQR_line_MHz": 21.0}, "Np": {"Vzz_1e21_V_per_m2": null}, "S1": {"Vzz_1e21_V_per_m2": 2.1, "asymmetry": 0.45, "Vzz_axis": "at 45° to its shortest bond (to Np)", "isotope": "33S", "quadrupole_coupling_size_MHz": 3.52, "highest_NQR_line_MHz": 1.82}, "S2": {"Vzz_1e21_V_per_m2": 1.62, "asymmetry": 0.69, "Vzz_axis": "at 34° to its shortest bond (to Np)", "isotope": "33S", "quadrupole_coupling_size_MHz": 2.72, "highest_NQR_line_MHz": 1.46}}}, "structure": {"cell": {"a": 7.666, "b": 13.083, "c": 7.503, "beta": 109.15}, "sites": [["Tl", "2a", 0, 0, 0], ["Tl", "4g", 0, 0.3376, 0], ["Ba", "4h", 0, 0.1654, 0.5], ["Np", "2d", 0, 0.5, 0.5], ["S", "4i", 0.2858, 0, 0.7272], ["S", "8j", 0.2117, 0.3602, 0.7073]], "relaxed_in": "r²SCAN+rVV10", "starting_structure": "a calculated one from the Alexandria database"}, "ground_state": {"method": "r²SCAN+rVV10", "program": "dft", "energy_above_hull_meV_per_atom": 54, "magnetic_order": "antiferromagnetic"}, "notes_on_the_results": {"notes": ["In 10²¹ V/m², Vzz comes out as +8.45 (asymmetry 0.59) at Np. That isn't given as a value, since the f shell may be partly filled, and this calculation can't be relied on for which of its orbitals are filled.", "By Löwdin's projections, S1's p orbital along the axis of Vzz holds 1.51 electrons, and the two across it 1.56 each on average; S2's p orbital along the axis of Vzz holds 1.48 electrons, and the two across it 1.55 each on average. These counts move charge from anions to cations, so they compare only between sites with like neighbours, and to about 0.03 electron. In our tests an imbalance of under 0.2 electron followed the gradient poorly."]}, "run_times": {"this_property": ["r²SCAN+rVV10 single point with electric field gradients (24 atoms, 90 k-points, spin-polarised): 8.5 min on 16 vCPUs (Intel Xeon).", "r²SCAN+rVV10 single point (24 atoms, 90 k-points, spin-polarised): 11 min on 16 vCPUs (Intel Xeon).", "Together these used 5.2 vCPU-hours."]}}